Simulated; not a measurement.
{"formula": "C26H10F2N4S2", "space_group": "P-1", "property": "refractive index and optical absorption", "method": {"name": "r²SCAN+rVV10 by independent particles, moved to HSE06's gap, without excitons, local fields, phonons or spin–orbit coupling", "program": "dft", "known_error": "In our tests on three crystals of molecules or rare-gas atoms the refractive index was 6 to 9% too high, partly because their relaxed cells are denser than the measured ones."}, "notes": ["Local fields, which are strong in a molecule or a molecular ion, would lower the index most along its bonds, and can halve the birefringence.", "The onsets rest on HSE06's gap, which is too narrow in such crystals, and leave out excitons, which lower a real edge and so take back much of that error, or reverse it. In our two tests, that gap lay 0.3 and 0.4 eV above the measured edge of absorption."], "caution": "The crystal's structure or ground state is in some doubt; see the notes after the results.", "values": {"refractive_index_at_long_wavelengths": 2.37, "electronic_permittivity": 5.83, "refractive_index_at_589_nm": 1.41, "refractive_index_at_589_nm_by_polarisation": {"at 47° from c": 1.05, "at 21° from a": 1.01, "at 36° from b": 2.18}, "birefringence_at_long_wavelengths": 1.026, "birefringence_at_589_nm": 1.17, "abbe_number": null, "onset_of_direct_absorption_at_1_per_μm_eV": 0.94, "onset_above_band_gap_eV": 0.05, "onset_of_direct_absorption_at_10_per_μm_eV": 1.54, "direct_absorption_at_589_nm_per_μm": 41, "efficiency_of_an_ideal_solar_cell_0.5_μm_thick_by_direct_absorption_percent": 25.9}, "structure": {"cell": {"a": 6.921, "b": 7.755, "c": 9.042, "alpha": 80.58, "beta": 89.48, "gamma": 86.77}, "sites": [["C", "2i", 0.0047, 0.4483, 0.3568], ["C", "2i", 0.0482, 0.6631, 0.5204], ["C", "2i", 0.0567, 0.6202, 0.3718], ["C", "2i", 0.1137, 0.7386, 0.2483], ["C", "2i", 0.13, 0.6905, 0.1039], ["C", "2i", 0.1612, 0.913, 0.2524], ["C", "2i", 0.3065, 0.0301, 0.7415], ["C", "2i", 0.3174, 0.1003, 0.8744], ["C", "2i", 0.3531, 0.1273, 0.6054], ["C", "2i", 0.3741, 0.269, 0.8745], ["C", "2i", 0.416, 0.2967, 0.6021], ["C", "2i", 0.4241, 0.3669, 0.7379], ["C", "2i", 0.4749, 0.4214, 0.4799], ["H", "2i", 0.0051, 0.4065, 0.248], ["H", "2i", 0.2584, 0.8989, 0.7473], ["H", "2i", 0.2797, 0.0221, 0.9798], ["H", "2i", 0.3409, 0.0758, 0.5015], ["H", "2i", 0.3779, 0.3223, 0.9779], ["N", "2i", 0.1488, 0.6558, 0.9845], ["N", "2i", 0.2016, 0.0573, 0.2448], ["S", "2i", 0.5003, 0.4192, 0.2894], ["F", "2i", 0.0985, 0.8226, 0.5358]], "relaxed_in": "r²SCAN+rVV10", "starting_structure": "a measured one from the Crystallography Open Database"}, "ground_state": {"method": "r²SCAN+rVV10", "program": "dft", "energy_above_hull_meV_per_atom": 371, "magnetic_order": "none"}, "notes_on_the_results": {"notes": ["Every transition is moved up by 0.38 eV, which makes the least direct gap 0.93 eV, as in HSE06. The band gap in HSE06 is 0.89 eV, and without phonons nothing is absorbed between the two.", "The transition across r²SCAN+rVV10's least direct gap, at Γ, is weak: its Kane energy 2|p|²/m is 0.10 eV, as a mean over polarisations. The first transition at that point whose mean Kane energy is 1 eV or more lies 0.94 eV higher.", "Some polarisation reaches 1 per μm at 0.93 eV, and each has done so by 3.37 eV. But they don't all reach it at once until 4.25 eV.", "Up to 8 eV, the mean ε₂, smoothed by 0.1 eV, has 8 peaks, of which the lowest in energy and the most prominent are 1.3 at 1.1 eV, 13 at 2.0 eV, 4.8 at 4.0 eV and 4.1 at 6.2 eV.", "Light of 589 nm lies above the direct gap, so the index there is the real part of a complex one, which we haven't tested and which can change fast with the wavelength. The mean index doesn't rise from 656 nm to 486, where it is 3.31 and 1.17, so it has no Abbe number.", "The mean indices, the absorption, its onsets and the efficiency are from n and k averaged over the three principal polarisations, whose permittivities are the eigenvalues of the complex tensor. The electronic permittivity is the mean of those eigenvalues in the static limit, and so needn't be the mean index squared. At 589 nm the three polarisations have indices of 0.99, 1.05 and 2.18, and coefficients 4πk/λ of 2.6, 121 and 0.11 per μm. The principal polarisations aren't all linear here, so their indices differ from those of linear ones, which give the birefringence. The onsets that are given for single polarisations are for linear ones, which needn't be these. Where the polarisations differ much, a real film or powder can be far from their mean, depending on its grains' size and orientation. For the second polarisation, ε₁ is negative, and a flat face would reflect 88% of the light, so the coefficient says how fast light dies away inside the crystal, and not how much of a beam is absorbed. Strong transitions at lower photon energies push at least one polarisation's ε₁ near or below zero there. Local fields and those transitions' lifetimes would move and weaken that resonance, so the values at this wavelength are only rough.", "Sunlight (AM1.5G) offers 52.1 mA/cm² above the band gap of 0.89 eV, of which a film 500 nm thick on a mirror, with no reflection at its front, absorbs 46.8. With only the radiative loss of a perfect absorber with that gap, a film's efficiency would be 25.9%.", "At photon energies where a polarisation has a negative ε₁ and an ε₂ under 0.05, it reflects light and hardly absorbs it, so its k counts as zero in the absorption, the onsets and the efficiency.", "The remaining notes are on the crystal's structure and ground state.", "Its volume ends 7% smaller than in the measured structure from which it began. The calculation leaves out thermal and zero-point expansion.", "In our tests on crystals of molecules, so narrow a gap in r²SCAN+rVV10 was typically 25 to 40% narrower than HSE06's, which may itself be too narrow."]}, "run_times": {"this_property": ["HSE06 single point with band energies (44 atoms, 36 k-points, bands at 6 k-points): 35 s on 32 vCPUs (AMD EPYC).", "r²SCAN+rVV10 single point with independent-particle optics (44 atoms, 72 k-points, 36-point k-mesh for the optics, 192 bands, k·p interpolation between the k-points): 33 s on 16 vCPUs (AMD EPYC).", "r²SCAN+rVV10 single point with independent-particle optics (44 atoms, 72 k-points, 1 k-point for the optics, 54 empty bands): 38 s on 16 vCPUs (AMD EPYC).", "Together these used 38 vCPU-minutes."]}}